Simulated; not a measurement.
{"formula": "La2Rh3PdSb4", "space_group": "P-4m2", "property": "Bader charges", "method": {"name": "r²SCAN, with Bader's analysis of the density", "program": "our DFT code", "known_error": "In our tests on over 100 crystals, our DFT code's and VASP's mean charges of an element differed by 0.01 e in the median, and by about 0.3 e at most, in perchlorates, where our DFT code's match a calculation with all the electrons."}, "notes": ["Sites are numbered by element in the order of the structure's list, and are given only where an element's atoms differ by 0.05 e or more.", "A Bader charge is not an oxidation state: in a salt it's usually smaller, and in an alloy it also counts how the atoms share the space.", "Our own script averages the atoms' charges, and gives any maximum of the density on a bond between two like atoms of a non-metal or metalloid to those atoms.", "Electrons between the atoms, as in an electride, count as an atom's unless the density has a maximum there.", "The values leave out spin–orbit coupling."], "structure": {"cell": {"a": 4.622, "c": 10.321}, "sites": [["La", "2g", 0, 0.5, 0.2472], ["Rh", "1a", 0, 0, 0], ["Rh", "2g", 0, 0.5, 0.6176], ["Pd", "1b", 0.5, 0.5, 0], ["Sb", "1c", 0.5, 0.5, 0.5], ["Sb", "1d", 0, 0, 0.5], ["Sb", "2g", 0, 0.5, 0.8691]], "relaxed_in": "r²SCAN", "starting_structure": "a calculated one from the Alexandria database"}, "values": {"mean_charges_e": {"La": 1.6, "Rh": -0.86, "Pd": -0.61, "Sb": 0.0}, "charges_of_unlike_sites_e": {"Rh1": -0.72, "Rh2": -0.93, "Sb1": 0.09, "Sb2": 0.09, "Sb3": -0.08}, "mean_basin_volumes_Å3": {"La": 22.7, "Rh": 21.1, "Pd": 20.4, "Sb": 22.8}}, "ground_state": {"method": "r²SCAN", "program": "our DFT code", "energy_above_hull_meV_per_atom": 11, "magnetic_order": "none"}, "run_times": {"this_property": ["Our DFT code, r²SCAN single point with Bader charges (10 atoms, 384 k-points): 42 s on 4 vCPUs (AMD EPYC)."]}}